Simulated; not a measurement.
{"formula": "BaAuCrTe3", "space_group": "P2_1/m", "property": "magnetic ordering temperature, exchange couplings and magnons", "method": {"name": "r²SCAN+rVV10 fit to collinear orders' energies, with a classical Monte Carlo", "program": "The DFT code and UppASD 6.0.2", "known_error": "On insulators in our tests, it came within a quarter of the measured ordering temperature for 8 of 17, and was mostly too high."}, "notes": ["These values belong to the calculated collinear order, which may well not be the real one, and another order would have others.", "The couplings are from the energies of collinear orders, with the relaxed crystal held. 14 runs were made, in cells of up to 24 atoms. The k-meshes have 60 to 120 points.", "The Curie–Weiss temperature is much rougher than an ordering temperature, and can have the wrong sign where couplings compete.", "A coupling's neighbours are the number of such pairs that an atom of its first site has, on average.", "With the same couplings, quantum spins S would have mean-field and Curie–Weiss temperatures (S + 1)/S times as large as these classical ones.", "For Cr, Mn, Fe and Ni, r²SCAN's couplings are about 1.2 to 2.2 times too strong (judging by Alaei et al., arXiv:2504.15764). Classical spins order too low, which partly hides that in the temperature.", "The values leave out spin–orbit coupling.", "The remaining notes are on the crystal's structure and ground state.", "r²SCAN+rVV10 can choose the wrong magnetic order, or give one to a crystal that really has none."], "caution": "Some of these results are doubtful; see the notes after them.", "values": {"neel_temperature_K": 104, "mean_field_temperature_K": 335, "curie_weiss_temperature_K": 299, "model_keeps_the_order": true, "magnon_bandwidth_meV": 90, "fastest_magnon_speed_km_per_s": 7.1, "mean_spins_with_what_they_induce_μB": {"Cr": 3.0}, "chief_couplings": [{"pair": "Cr–Cr", "distance_Å": 4.1, "neighbours": 2, "spins": "parallel", "J_meV": 18.1}, {"pair": "Cr–Cr", "distance_Å": 4.31, "neighbours": 2, "spins": "parallel", "J_meV": 22.8}, {"pair": "Cr–Cr", "distance_Å": 8.07, "neighbours": 2, "spins": "opposed", "J_meV": -2.3}]}, "structure": {"cell": {"a": 8.32, "b": 4.314, "c": 9.937, "beta": 104.52}, "sites": [["Ba", "2e", 0.2059, 0.25, 0.2767], ["Au", "2e", 0.0689, 0.25, 0.5876], ["Cr", "2e", 0.6671, 0.25, 0.147], ["Te", "2e", 0.1197, 0.25, 0.8751], ["Te", "2e", 0.5507, 0.25, 0.8644], ["Te", "2e", 0.7158, 0.25, 0.4375]], "relaxed_in": "r²SCAN+rVV10", "starting_structure": "a calculated one from the Open Quantum Materials Database"}, "ground_state": {"method": "r²SCAN+rVV10", "program": "dft", "energy_above_hull_meV_per_atom": 58, "magnetic_order": "antiferromagnetic", "kind_of_order_is_decided_in_this_method": false}, "notes_on_the_results": {"notes": ["They are fitted to E = −Σ J e·e over pairs of unit vectors, so a positive J favours parallel spins. There are 5 couplings, out to 8.3 Å, which take in those of longer bonds. Of the couplings, 2 are too small to tell from none, and taken as none. The fit has no separate term for one bond within that reach, at 7.35 Å, so its coupling is either missing or taken in by others. The fit misses the energies by 0.50 meV per spin, where those energies span 66 meV per spin. In this method it is a metal, whose couplings can reach much further than these cells show, so the fit is rougher than an insulator's.", "All of one atom's couplings add up to: Cr +86.5 meV. In such a sum each counts as positive where it favours this order. In the model, parallel spins lie 4.7 meV per spin above this order, with the structure held.", "In the model this order is stable against every small turn, so no spiral, canting or other order lies lower.", "In one direction its order has next to no stiffness, since its layers or chains are hardly coupled or since couplings cancel, and a lone layer or chain of such spins never quite orders. So the Monte Carlo's figure is only an estimate: the temperature at which the order spreads across the finite sample that was simulated, or across one of its layers. Whether and where the real crystal orders would depend on its anisotropy and on quantum fluctuations, which are left out.", "The magnons are from linear spin-wave theory without anisotropy. The long waves' speed in the slowest direction couldn't be settled. The higher magnons would be broadened by the electrons' spin flips.", "The remaining notes are on the crystal's structure and ground state.", "The magnetic order is undecided, since the lowest states are too close to rank with confidence.", "Calculated moments can open a gap as narrow as this crystal's in one that is really a metal, as r²SCAN's do in TaSe₂, though a real gap may also be wider."]}, "run_times": {"this_property": ["r²SCAN+rVV10 single point, 14 runs (spin-polarised): from 16 s (12 atoms, 120 k-points) to 60 s (24 atoms, 60 k-points) on 16 vCPUs (AMD EPYC), summing to 8.2 min.", "UppASD, classical Heisenberg Monte Carlo temperature scan with the model's ground state and spin waves (4 spins and 12 couplings per cell, supercells of some thousands of spins): 41 s on 16 vCPUs (AMD EPYC).", "Together these used 2.4 vCPU-hours."]}}